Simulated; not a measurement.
{"property": "energy of a planar fault", "host": "InSb", "host_structure": "zinc-blende", "fault": "coherent twin boundary on (1 1 1)", "condition": "−2% of biaxial strain", "series": ["The coherent twin boundary on (1 1 1) in zinc-blende InSb, by biaxial strain"], "definition": "The energy is the excess over the perfect crystal, for each unit of the fault's area. The twin is a rotated one, which keeps the crystal's polarity. The strain lies in the fault's plane, and the crystal is free along the normal.", "method": "r²SCAN, with plane waves and PAW, in a periodic cell of 36 atoms with no vacuum, and two boundaries in its 69 Å. The stacking defines the structure, so none was searched for. The atoms and the cell relaxed along the normal, keeping the threefold symmetry. The plane waves faded out smoothly about a cutoff of 360 eV, with Gaussian smearing of 0.01 eV, and energies are taken to zero width. It was relaxed on 6×6×1 k-points, and its energy is on 10×10×1. The DFT code's search for lower electronic states ran on each final structure, and included magnetic ones. HSE06, PBEsol and LDA repeated it as single points on r²SCAN's structures, at 300, 300 and 300 eV. The structures were scaled by 0.995 for PBEsol and 0.984 for LDA, which brings the pure host to that functional's own volume. HSE06 took the coarser mesh, and its energies add r²SCAN's change from that to the finer one. TASK gave band edges alone. There is no spin–orbit coupling, and no vibration or temperature. Neighbours are listed out to 3.46 Å, or to 1.22 times the nearest one's distance if that is more.", "known_errors": "Against measured intrinsic, I2 and single Shockley faults in 20 semiconductors, the median error was 10% (6 mJ/m²) in r²SCAN, 11% in HSE06, 18% in PBEsol and 29% in LDA. r²SCAN missed by a factor of 1.7 to 4.6 in ZnO, where it was low, and in GaN, InN, BeO, ZnS and ZnSe, where it was high. Other stackings' energies weren't checked. Cells half as long again moved 14 faults' energies by 1.2 mJ/m² (0.5%) on average, and at most by 9 (2.5%). The effect of strain or of carriers hasn't been checked against measurements.", "fault_energy_mJ_per_m2": {"r2SCAN": 13.1, "HSE06": 12.4, "PBEsol": 13.6, "LDA": 14.3}, "agreement": "The methods agree on the sign. They span 1.9, or 14% of their mean size.", "band_edges": {"about": "These are one-electron levels of the repeated cell, with no exciton. Each shift is from the perfect crystal's edge, aligned by the atoms' potentials midway between faults, and a narrowing over the gap means that the bands overlap. r²SCAN looked for the edges at the crystal's valleys and along lines of the plane's zone, and the other functionals took its best k-points, which are in the cell's first two reciprocal vectors. A share is a level's within 4 Å of a fault's middle, where 22% of the atoms lie. A level that the fault binds weakly or repels depends on the faults' spacing, and on the field that their steps of potential leave between them. A shift away from the gap comes from the repetition, and a lone fault has none. Against 12 measured falls of an exciton's energy at stacking faults, HSE06's narrowing had a median error of 23% (0.03 eV). It was within 15% for six of seven faults in 4H-SiC and 78% too large for the (4,1) fault, and 31 to 52% too small in GaN, ZnO and GaAs. Other boundaries' levels weren't checked. Cells half as long again moved five narrowings by 0.02 eV (14%) on average, and more than doubled 3C-SiC's, which is polar.", "HSE06": {"perfect_gap_eV": 0.346, "narrowing_eV": -0.002, "last_filled_level": {"shift_eV": 0.007, "share_near_a_fault": 0.27, "k_in_the_plane": [0.0, 0.0]}, "first_empty_level": {"shift_eV": 0.008, "share_near_a_fault": 0.21, "k_in_the_plane": [0.0, 0.0]}}, "r2SCAN": {"perfect_gap_eV": 0.11, "narrowing_eV": -0.003, "last_filled_level": {"shift_eV": 0.007, "share_near_a_fault": 0.27, "k_in_the_plane": [0.0, 0.0]}, "first_empty_level": {"shift_eV": 0.01, "share_near_a_fault": 0.21, "k_in_the_plane": [0.0, 0.0]}}, "TASK": {"perfect_gap_eV": 0.473, "narrowing_eV": -0.003, "last_filled_level": {"shift_eV": 0.005, "share_near_a_fault": 0.26, "k_in_the_plane": [0.0, 0.0]}, "first_empty_level": {"shift_eV": 0.009, "share_near_a_fault": 0.21, "k_in_the_plane": [0.0, 0.0]}}, "agreement_on_the_narrowing": "Every method is within 0.01 of zero."}, "rise_in_an_electron's_potential_energy_across_the_fault_towards_the_cation_face_eV": {"r2SCAN": -0.005, "HSE06": -0.004, "PBEsol": -0.007, "LDA": -0.009}, "at_the_fault_r2SCAN": {"energy_for_each_cell_of_the_plane_meV": 14.6, "area_of_that_cell_ang2": 17.87, "on_the_coarser_mesh_mJ_per_m2": 12.4, "expansion_along_the_normal_ang": 0.002, "layers_by_cubic_or_hexagonal_stacking": "cccchcccccccchcccc", "nearest_inequivalent_atoms": [{"element": "In", "height_ang": -5.25, "stacking": "cubic", "neighbours_ang": "3 Sb at 2.806, 1 Sb at 2.831", "bader_charge_e": 0.54}, {"element": "Sb", "height_ang": -2.42, "stacking": "cubic", "neighbours_ang": "3 In at 2.807, 1 In at 2.831", "bader_charge_e": -0.54}, {"element": "In", "height_ang": -1.42, "stacking": "hexagonal", "neighbours_ang": "3 Sb at 2.807, 1 Sb at 2.842", "bader_charge_e": 0.54}, {"element": "Sb", "height_ang": 1.42, "stacking": "hexagonal", "neighbours_ang": "3 In at 2.806, 1 In at 2.842", "bader_charge_e": -0.54}, {"element": "In", "height_ang": 2.42, "stacking": "cubic", "neighbours_ang": "3 Sb at 2.806, 1 Sb at 2.830", "bader_charge_e": 0.54}, {"element": "Sb", "height_ang": 5.25, "stacking": "cubic", "neighbours_ang": "3 In at 2.805, 1 In at 2.830", "bader_charge_e": -0.53}]}, "perfect_crystal_r2SCAN": {"space_group": "F-43m (216)", "unstrained_cell_to_which_the_indices_refer": {"a_ang": 6.555, "b_ang": 6.555, "c_ang": 6.555, "alpha": 90.0, "beta": 90.0, "gamma": 90.0}, "bulk_modulus_at_fixed_shape_and_sites_GPa": 43, "unstrained_gap_eV": 0.03, "stress_xx_yy_zz_GPa_tension_positive": [-2.0, -2.0, 0.0], "atoms": [{"element": "Sb", "neighbours_ang": "3 In at 2.806, 1 In at 2.832", "bader_charge_e": -0.54}, {"element": "In", "neighbours_ang": "3 Sb at 2.806, 1 Sb at 2.832", "bader_charge_e": 0.54}]}, "structure_r2SCAN": {"space_group": "P6_3mc (186)", "cell_ang": [[4.543, 0.0, 0.0], [2.271, 3.934, 0.0], [0.0, 0.0, 68.939]], "atoms_ang": ["In 0.000 0.000 -0.003", "Sb 0.000 0.000 2.829", "In 4.543 2.623 3.825", "Sb 4.543 2.623 6.658", "In 2.271 1.311 7.654", "Sb 2.271 1.311 10.487", "In 0.000 0.000 11.483", "Sb 0.000 0.000 14.314", "In 4.543 2.623 15.314", "Sb 4.543 2.623 18.156", "In 0.000 0.000 19.153", "Sb 0.000 0.000 21.983", "In 2.271 1.311 22.979", "Sb 2.271 1.311 25.812", "In 4.543 2.623 26.808", "Sb 4.543 2.623 29.640", "In 0.000 0.000 30.637", "Sb 0.000 0.000 33.469", "In 2.271 1.311 34.466", "Sb 2.271 1.311 37.298", "In 4.543 2.623 38.295", "Sb 4.543 2.623 41.127", "In 0.000 0.000 42.124", "Sb 0.000 0.000 44.956", "In 2.271 1.311 45.952", "Sb 2.271 1.311 48.783", "In 4.543 2.623 49.783", "Sb 4.543 2.623 52.625", "In 2.271 1.311 53.622", "Sb 2.271 1.311 56.453", "In 0.000 0.000 57.449", "Sb 0.000 0.000 60.281", "In 4.543 2.623 61.277", "Sb 4.543 2.623 64.110", "In 2.271 1.311 65.106", "Sb 2.271 1.311 67.939"]}, "run_times": ["r²SCAN relaxation of the perfect crystal, in the DFT code (2 atoms): 9 s on 8 vCPUs (AMD EPYC).", "r²SCAN relaxation of a fault, with single points of it and of the perfect crystal, in the DFT code (36 atoms): 346 s on 16 vCPUs (Intel Xeon 6975P-C).", "HSE06 single points on r²SCAN's structures, in the DFT code (36 atoms): 697 s on 16 vCPUs (AMD EPYC).", "PBEsol search for the perfect crystal's volume, in the DFT code (2 atoms): 16 s on 8 vCPUs (Intel Xeon).", "PBEsol single points on r²SCAN's structures, in the DFT code (36 atoms): 124 s on 16 vCPUs (Intel Xeon 6975P-C).", "LDA search for the perfect crystal's volume, in the DFT code (2 atoms): 14 s on 8 vCPUs (Intel Xeon).", "LDA single points on r²SCAN's structures, in the DFT code (36 atoms): 165 s on 16 vCPUs (AMD EPYC).", "TASK single points on r²SCAN's structures, in the DFT code (36 atoms): 521 s on 16 vCPUs (AMD EPYC 9755)."]}